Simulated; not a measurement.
{"series": "F as an interstitial at the grain boundaries of IrAl (CsCl type)", "what_changes": "the boundary", "about": "These values are gathered from the members' own records, and the series may have further members that aren't given here. A pair of members is compared in the methods that have both. The methods disagree on it if two put it in opposite orders, each by more than any stated margin, and it's otherwise too close to tell if one is within that margin. Signs are counted likewise. A percentage is null where the mean size is within the margin. Agreement between methods doesn't show that they're right.", "quantities": [{"quantity": "segregation energy, in eV: the guest's lowest form at the boundary less its lowest in the bulk, so negative where it's bound", "methods_and_checks": ["r²SCAN relaxations, from a learned potential's search, with the other methods as single points on those structures, scaled to their own lattices. They're at 0 K, with one guest in a small periodic cell. A guest is kept to its named sort of site, in the bulk too, though it may prefer another. In our tests on 6 cases in conducting compounds, twice the area moved the lowest segregation energy by 0.03 eV on average (3% of the mean size, and at most 0.05 eV), and the change in the work of separation by 0.02 eV on average (2% of the mean size, and at most 0.03 eV). Harder searches on other potentials found a form over 0.05 eV lower, in the bulk or at the boundary, in 1 of 20 random cases, and on the faces in 1 of 20. The wider cells were of NiAl, RuAl and TiN, the searches were in those, ZrN and TaN, and neither had a silicide or an antisite. An added guest in a conducting compound has many forms. The perfect crystal's energy, from which a segregation energy counts, is corrected to a cell of 432 sites, by r²SCAN's change there, in every method. Too few measurements could be compared to pass or fail our segregation energies in conducting compounds. Against the only one, a loosely measured free energy in NiAl, r²SCAN bound the guest too strongly, by 438% of the measured size."], "members": [{"member": "Σ3 (112)[1-10] symmetric tilt boundary", "r²SCAN": -2.22, "PBEsol": -2.03, "RPBE": -1.94}, {"member": "Σ5 (310)[001] symmetric tilt boundary", "r²SCAN": -3.85, "PBEsol": -3.66, "RPBE": -3.44}, {"member": "Σ3 (111)[1-10] symmetric tilt boundary", "r²SCAN": -3.79, "PBEsol": -3.47, "RPBE": -3.5}], "agreement": {"margin": 0.05, "all methods": {"on_each_member's_sign": {"agree": 3, "disagree": 0}, "on_each_pair's_order": {"agree": 2, "disagree": 1}}, "PBEsol against r²SCAN": {"on_each_member's_sign": {"agree": 3, "disagree": 0}, "on_each_pair's_order": {"agree": 3, "disagree": 0}, "mean_difference": 0.233, "mean_absolute_difference_as_percent_of_the_mean_size": 7.1, "mean_absolute_difference_in_changes_between_members_as_percent_of_their_mean_size": 8.0}, "RPBE against r²SCAN": {"on_each_member's_sign": {"agree": 3, "disagree": 0}, "on_each_pair's_order": {"agree": 2, "disagree": 1}, "mean_difference": 0.327, "mean_absolute_difference_as_percent_of_the_mean_size": 9.9, "mean_absolute_difference_in_changes_between_members_as_percent_of_their_mean_size": 8.0}}}, {"quantity": "change in the ideal work of separation, in eV for each guest, when the boundary is parted into two free faces, with the guest in its lowest form on or just under either face", "methods_and_checks": ["r²SCAN relaxations, from a learned potential's search, with the other methods as single points on those structures, scaled to their own lattices. They're at 0 K, with one guest in a small periodic cell. A guest is kept to its named sort of site, in the bulk too, though it may prefer another. In our tests on 6 cases in conducting compounds, twice the area moved the lowest segregation energy by 0.03 eV on average (3% of the mean size, and at most 0.05 eV), and the change in the work of separation by 0.02 eV on average (2% of the mean size, and at most 0.03 eV). Harder searches on other potentials found a form over 0.05 eV lower, in the bulk or at the boundary, in 1 of 20 random cases, and on the faces in 1 of 20. The wider cells were of NiAl, RuAl and TiN, the searches were in those, ZrN and TaN, and neither had a silicide or an antisite. An added guest in a conducting compound has many forms. Too few measurements could be compared to pass or fail our changes to cohesion in conducting compounds. r²SCAN had the right sign for 0 of 2 guests that mechanical tests find to strengthen NiAl's boundaries, or for 2 of 2 with the guest left where the cut finds it. No other compound was checked."], "members": [{"member": "Σ3 (112)[1-10] symmetric tilt boundary", "r²SCAN": -3.73, "PBEsol": -3.69, "RPBE": -3.79}, {"member": "Σ5 (310)[001] symmetric tilt boundary", "r²SCAN": -2.5, "PBEsol": -2.49, "RPBE": -2.77}, {"member": "Σ3 (111)[1-10] symmetric tilt boundary", "note": "Relaxed again without the guest, the host of the lowest form on the faces ends in another form, 0.33 eV below the clean parted cell in r²SCAN. The guest's energies there count from that host. If it takes that form only once the guest has gone, they're too high by as much. In r²SCAN, on the faces, the cell without the guest is magnetic, which may be an artefact. So its faces are metastable, and the value of a guest that disturbs them is unsure by up to about 0.3 eV.", "r²SCAN": -2.07, "PBEsol": -2.2, "RPBE": -2.23}], "agreement": {"margin": 0.05, "all methods": {"on_each_member's_sign": {"agree": 3, "disagree": 0}, "on_each_pair's_order": {"agree": 3, "disagree": 0}}, "PBEsol against r²SCAN": {"on_each_member's_sign": {"agree": 3, "disagree": 0}, "on_each_pair's_order": {"agree": 3, "disagree": 0}, "mean_difference": -0.0267, "mean_absolute_difference_as_percent_of_the_mean_size": 2.2, "mean_absolute_difference_in_changes_between_members_as_percent_of_their_mean_size": 10.2}, "RPBE against r²SCAN": {"on_each_member's_sign": {"agree": 3, "disagree": 0}, "on_each_pair's_order": {"agree": 3, "disagree": 0}, "mean_difference": -0.163, "mean_absolute_difference_as_percent_of_the_mean_size": 5.9, "mean_absolute_difference_in_changes_between_members_as_percent_of_their_mean_size": 12.7}}}]}